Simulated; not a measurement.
{"formula": "Ca3Cu3(PO4)4", "space_group": "P2_1/c", "property": "infrared spectrum", "method": {"name": "r²SCAN, from the harmonic vibrations at Γ and the Born charges, with those charges from Berry phases, and with the electronic permittivity in HSE06", "program": "dft", "known_error": "In our tests of r²SCAN on 200 measured infrared and Raman lines of 41 crystals, half of the frequencies were within 1.6% and nine in ten within 7%, soft ones worst, but no intensity was compared with a measurement; none of those tests was on a magnet."}, "notes": ["In our tests HSE06's electronic permittivity was 5% below the measured one in MnO, and 7 to 25% below PBEsol+U's in four oxides.", "By symmetry, the optical modes are 36Ag + 36Bg, seen in Raman spectra alone; and 41Au + 40Bu, seen in infrared spectra alone.", "Only a few kinds of bond are examined in naming a mode's motion, so it may also stretch others.", "The lines are at their harmonic, transverse frequencies. Stability away from Γ wasn't calculated. Intensities are areas, averaged over directions and for a mole of the formula as it's written. A relative one has the largest as 100, and is null where symmetry forbids the line. Brackets give the direction of the field that is absorbed. Only the main shares of the kinetic energy are given.", "The remaining notes are on the crystal's structure and ground state.", "r²SCAN can choose the wrong magnetic order, or give one to a crystal that really has none."], "caution": "Some of these results are doubtful; see the notes after them.", "values": {"infrared_active_lines": 81, "strongest_line_cm-1": 987, "its_intensity_km_per_mol": 2453, "total_intensity_km_per_mol": 17579, "highest_polar_longitudinal_frequency_cm-1": 1186, "lines": [{"frequency_cm-1": 50, "symmetry": "Bu (⊥ b)", "relative_intensity": 3, "raman_active": false, "kinetic_energy": "O 54%, Cu 25%"}, {"frequency_cm-1": 52, "symmetry": "Au (∥ b)", "relative_intensity": 3, "raman_active": false, "kinetic_energy": "O 51%, Cu 27%"}, {"frequency_cm-1": 72, "symmetry": "Bg", "relative_intensity": null, "raman_active": true, "kinetic_energy": "O 48%, P 20%, Ca 16%", "motion": "shifts PO₄ groups"}, {"frequency_cm-1": 85, "symmetry": "Ag", "relative_intensity": null, "raman_active": true, "kinetic_energy": "Cu 55%, O 21%, Ca 15%"}, {"frequency_cm-1": 87, "symmetry": "Au (∥ b)", "relative_intensity": 2, "raman_active": false, "kinetic_energy": "Cu 44%, O 40%"}, {"frequency_cm-1": 89, "symmetry": "Ag", "relative_intensity": null, "raman_active": true, "kinetic_energy": "O 53%, Cu 22%, Ca 19%"}, {"frequency_cm-1": 92, "symmetry": "Bu (⊥ b)", "relative_intensity": 4, "raman_active": false, "kinetic_energy": "O 46%, Cu 28%"}, {"frequency_cm-1": 95, "symmetry": "Bg", "relative_intensity": null, "raman_active": true, "kinetic_energy": "Cu 48%, O 32%, Ca 16%"}, {"frequency_cm-1": 98, "symmetry": "Au (∥ b)", "relative_intensity": 3, "raman_active": false, "kinetic_energy": "Cu 42%, O 35%"}, {"frequency_cm-1": 101, "symmetry": "Au (∥ b)", "relative_intensity": 1, "raman_active": false, "kinetic_energy": "O 35%, Ca 32%, Cu 25%"}, {"frequency_cm-1": 105, "symmetry": "Bu (⊥ b)", "relative_intensity": 0, "raman_active": false, "kinetic_energy": "Ca 47%, O 28%, Cu 16%"}, {"frequency_cm-1": 106, "symmetry": "Ag", "relative_intensity": null, "raman_active": true, "kinetic_energy": "O 48%, Cu 20%, P 16%"}, {"frequency_cm-1": 117, "symmetry": "Bu (⊥ b)", "relative_intensity": 1, "raman_active": false, "kinetic_energy": "Cu 61%, O 19%, Ca 15%"}, {"frequency_cm-1": 118, "symmetry": "Bg", "relative_intensity": null, "raman_active": true, "kinetic_energy": "Cu 48%, O 39%"}, {"frequency_cm-1": 118, "symmetry": "Au (∥ b)", "relative_intensity": 0, "raman_active": false, "kinetic_energy": "Cu 49%, Ca 26%, O 21%"}, {"frequency_cm-1": 122, "symmetry": "Bu (⊥ b)", "relative_intensity": 4, "raman_active": false, "kinetic_energy": "Ca 54%, Cu 21%, O 18%"}, {"frequency_cm-1": 125, "symmetry": "Bu (⊥ b)", "relative_intensity": 2, "raman_active": false, "kinetic_energy": "Cu 61%, O 21%"}, {"frequency_cm-1": 129, "symmetry": "Au (∥ b)", "relative_intensity": 3, "raman_active": false, "kinetic_energy": "Ca 45%, O 33%"}, {"frequency_cm-1": 129, "symmetry": "Bg", "relative_intensity": null, "raman_active": true, "kinetic_energy": "Ca 59%, O 29%"}, {"frequency_cm-1": 133, "symmetry": "Ag", "relative_intensity": null, "raman_active": true, "kinetic_energy": "Ca 36%, O 31%, Cu 24%"}, {"frequency_cm-1": 135, "symmetry": "Bg", "relative_intensity": null, "raman_active": true, "kinetic_energy": "Cu 42%, O 32%, Ca 17%"}, {"frequency_cm-1": 140, "symmetry": "Au (∥ b)", "relative_intensity": 2, "raman_active": false, "kinetic_energy": "Cu 38%, O 27%, Ca 25%"}, {"frequency_cm-1": 145, "symmetry": "Ag", "relative_intensity": null, "raman_active": true, "kinetic_energy": "O 68%, P 26%", "motion": "shifts PO₄ groups"}, {"frequency_cm-1": 145, "symmetry": "Au (∥ b)", "relative_intensity": 2, "raman_active": false, "kinetic_energy": "Ca 54%, O 26%, Cu 17%"}, {"frequency_cm-1": 153, "symmetry": "Bu (⊥ b)", "relative_intensity": 0, "raman_active": false, "kinetic_energy": "O 40%, Cu 34%, Ca 16%"}, {"frequency_cm-1": 157, "symmetry": "Bg", "relative_intensity": null, "raman_active": true, "kinetic_energy": "O 45%, Ca 33%"}, {"frequency_cm-1": 159, "symmetry": "Ag", "relative_intensity": null, "raman_active": true, "kinetic_energy": "O 41%, Ca 37%"}, {"frequency_cm-1": 160, "symmetry": "Bg", "relative_intensity": null, "raman_active": true, "kinetic_energy": "O 72%"}, {"frequency_cm-1": 162, "symmetry": "Bu (⊥ b)", "relative_intensity": 0, "raman_active": false, "kinetic_energy": "O 70%, Ca 23%", "motion": "turns PO₄ groups"}, {"frequency_cm-1": 163, "symmetry": "Au (∥ b)", "relative_intensity": 3, "raman_active": false, "kinetic_energy": "O 63%, Cu 19%"}, {"frequency_cm-1": 164, "symmetry": "Bu (⊥ b)", "relative_intensity": 7, "raman_active": false, "kinetic_energy": "Ca 39%, Cu 29%, O 29%"}, {"frequency_cm-1": 167, "symmetry": "Ag", "relative_intensity": null, "raman_active": true, "kinetic_energy": "O 56%, Ca 20%"}, {"frequency_cm-1": 168, "symmetry": "Au (∥ b)", "relative_intensity": 0, "raman_active": false, "kinetic_energy": "Cu 36%, O 35%, Ca 20%"}, {"frequency_cm-1": 176, "symmetry": "Ag", "relative_intensity": null, "raman_active": true, "kinetic_energy": "O 56%, Cu 21%"}, {"frequency_cm-1": 177, "symmetry": "Bg", "relative_intensity": null, "raman_active": true, "kinetic_energy": "O 60%, P 20%, Ca 18%", "motion": "shifts PO₄ groups"}, {"frequency_cm-1": 185, "symmetry": "Au (∥ b)", "relative_intensity": 0, "raman_active": false, "kinetic_energy": "Ca 38%, O 33%, Cu 21%"}, {"frequency_cm-1": 189, "symmetry": "Bu (⊥ b)", "relative_intensity": 0, "raman_active": false, "kinetic_energy": "Ca 49%, O 28%, Cu 20%"}, {"frequency_cm-1": 189, "symmetry": "Ag", "relative_intensity": null, "raman_active": true, "kinetic_energy": "O 49%, Ca 30%"}, {"frequency_cm-1": 190, "symmetry": "Au (∥ b)", "relative_intensity": 0, "raman_active": false, "kinetic_energy": "O 42%, Ca 39%"}, {"frequency_cm-1": 193, "symmetry": "Ag", "relative_intensity": null, "raman_active": true, "kinetic_energy": "O 41%, Cu 36%, Ca 20%"}, {"frequency_cm-1": 194, "symmetry": "Bg", "relative_intensity": null, "raman_active": true, "kinetic_energy": "O 76%"}, {"frequency_cm-1": 195, "symmetry": "Au (∥ b)", "relative_intensity": 0, "raman_active": false, "kinetic_energy": "O 50%, Ca 36%"}, {"frequency_cm-1": 198, "symmetry": "Bu (⊥ b)", "relative_intensity": 4, "raman_active": false, "kinetic_energy": "O 45%, Ca 37%"}, {"frequency_cm-1": 207, "symmetry": "Ag", "relative_intensity": null, "raman_active": true, "kinetic_energy": "O 73%"}, {"frequency_cm-1": 209, "symmetry": "Au (∥ b)", "relative_intensity": 3, "raman_active": false, "kinetic_energy": "O 73%", "motion": "turns PO₄ groups"}, {"frequency_cm-1": 211, "symmetry": "Bu (⊥ b)", "relative_intensity": 1, "raman_active": false, "kinetic_energy": "O 54%, Ca 22%"}, {"frequency_cm-1": 211, "symmetry": "Bg", "relative_intensity": null, "raman_active": true, "kinetic_energy": "O 42%, Ca 26%, Cu 24%"}, {"frequency_cm-1": 214, "symmetry": "Ag", "relative_intensity": null, "raman_active": true, "kinetic_energy": "O 74%", "motion": "turns PO₄ groups"}, {"frequency_cm-1": 219, "symmetry": "Bu (⊥ b)", "relative_intensity": 2, "raman_active": false, "kinetic_energy": "O 58%, Ca 21%, Cu 19%"}, {"frequency_cm-1": 221, "symmetry": "Bg", "relative_intensity": null, "raman_active": true, "kinetic_energy": "O 53%, Ca 31%"}, {"frequency_cm-1": 235, "symmetry": "Bg", "relative_intensity": null, "raman_active": true, "kinetic_energy": "O 69%, Cu 17%"}, {"frequency_cm-1": 238, "symmetry": "Bu (⊥ b)", "relative_intensity": 12, "raman_active": false, "kinetic_energy": "Ca 39%, O 36%, Cu 16%"}, {"frequency_cm-1": 240, "symmetry": "Au (∥ b)", "relative_intensity": 9, "raman_active": false, "kinetic_energy": "Ca 44%, O 38%"}, {"frequency_cm-1": 250, "symmetry": "Bg", "relative_intensity": null, "raman_active": true, "kinetic_energy": "O 88%", "motion": "turns PO₄ groups"}, {"frequency_cm-1": 252, "symmetry": "Ag", "relative_intensity": null, "raman_active": true, "kinetic_energy": "O 78%", "motion": "turns PO₄ groups"}, {"frequency_cm-1": 254, "symmetry": "Au (∥ b)", "relative_intensity": 7, "raman_active": false, "kinetic_energy": "O 63%, Cu 19%"}, {"frequency_cm-1": 258, "symmetry": "Bu (⊥ b)", "relative_intensity": 14, "raman_active": false, "kinetic_energy": "O 75%, Ca 16%", "motion": "turns PO₄ groups"}, {"frequency_cm-1": 270, "symmetry": "Au (∥ b)", "relative_intensity": 1, "raman_active": false, "kinetic_energy": "O 56%, Ca 22%, Cu 17%"}, {"frequency_cm-1": 274, "symmetry": "Ag", "relative_intensity": null, "raman_active": true, "kinetic_energy": "O 47%, Ca 44%"}, {"frequency_cm-1": 276, "symmetry": "Au (∥ b)", "relative_intensity": 10, "raman_active": false, "kinetic_energy": "O 42%, Ca 37%, Cu 20%"}, {"frequency_cm-1": 276, "symmetry": "Bu (⊥ b)", "relative_intensity": 10, "raman_active": false, "kinetic_energy": "O 56%, Cu 24%"}, {"frequency_cm-1": 281, "symmetry": "Ag", "relative_intensity": null, "raman_active": true, "kinetic_energy": "O 63%, Cu 17%"}, {"frequency_cm-1": 282, "symmetry": "Bg", "relative_intensity": null, "raman_active": true, "kinetic_energy": "O 63%, Ca 17%"}, {"frequency_cm-1": 283, "symmetry": "Bu (⊥ b)", "relative_intensity": 8, "raman_active": false, "kinetic_energy": "O 51%, Ca 29%, Cu 16%"}, {"frequency_cm-1": 288, "symmetry": "Au (∥ b)", "relative_intensity": 3, "raman_active": false, "kinetic_energy": "O 40%, Cu 29%, Ca 27%"}, {"frequency_cm-1": 291, "symmetry": "Au (∥ b)", "relative_intensity": 0, "raman_active": false, "kinetic_energy": "O 69%, Cu 23%"}, {"frequency_cm-1": 292, "symmetry": "Bu (⊥ b)", "relative_intensity": 3, "raman_active": false, "kinetic_energy": "O 50%, Cu 26%, Ca 19%"}, {"frequency_cm-1": 293, "symmetry": "Bg", "relative_intensity": null, "raman_active": true, "kinetic_energy": "O 62%, Ca 20%, P 15%"}, {"frequency_cm-1": 297, "symmetry": "Bu (⊥ b)", "relative_intensity": 4, "raman_active": false, "kinetic_energy": "O 42%, Ca 30%, Cu 24%"}, {"frequency_cm-1": 303, "symmetry": "Bg", "relative_intensity": null, "raman_active": true, "kinetic_energy": "O 67%, P 18%"}, {"frequency_cm-1": 305, "symmetry": "Ag", "relative_intensity": null, "raman_active": true, "kinetic_energy": "O 68%, P 22%"}, {"frequency_cm-1": 315, "symmetry": "Bu (⊥ b)", "relative_intensity": 2, "raman_active": false, "kinetic_energy": "O 49%, Ca 19%, Cu 17%"}, {"frequency_cm-1": 318, "symmetry": "Ag", "relative_intensity": null, "raman_active": true, "kinetic_energy": "O 61%, Cu 29%"}, {"frequency_cm-1": 319, "symmetry": "Bg", "relative_intensity": null, "raman_active": true, "kinetic_energy": "O 54%, Cu 31%"}, {"frequency_cm-1": 329, "symmetry": "Au (∥ b)", "relative_intensity": 2, "raman_active": false, "kinetic_energy": "O 41%, Cu 30%, P 16%"}, {"frequency_cm-1": 331, "symmetry": "Bu (⊥ b)", "relative_intensity": 20, "raman_active": false, "kinetic_energy": "O 44%, Cu 25%, Ca 21%"}, {"frequency_cm-1": 343, "symmetry": "Au (∥ b)", "relative_intensity": 2, "raman_active": false, "kinetic_energy": "Ca 45%, O 40%"}, {"frequency_cm-1": 354, "symmetry": "Bg", "relative_intensity": null, "raman_active": true, "kinetic_energy": "O 77%, P 17%", "motion": "turns PO₄ groups"}, {"frequency_cm-1": 357, "symmetry": "Ag", "relative_intensity": null, "raman_active": true, "kinetic_energy": "O 80%, P 17%", "motion": "turns PO₄ groups"}, {"frequency_cm-1": 381, "symmetry": "Bu (⊥ b)", "relative_intensity": 2, "raman_active": false, "kinetic_energy": "O 52%, Cu 25%"}, {"frequency_cm-1": 382, "symmetry": "Au (∥ b)", "relative_intensity": 0, "raman_active": false, "kinetic_energy": "O 56%, Cu 23%"}, {"frequency_cm-1": 398, "symmetry": "Ag", "relative_intensity": null, "raman_active": true, "kinetic_energy": "O 97%", "motion": "bends PO₄ groups"}, {"frequency_cm-1": 402, "symmetry": "Au (∥ b)", "relative_intensity": 2, "raman_active": false, "kinetic_energy": "O 89%", "motion": "bends PO₄ groups"}, {"frequency_cm-1": 410, "symmetry": "Ag", "relative_intensity": null, "raman_active": true, "kinetic_energy": "O 94%", "motion": "bends PO₄ groups"}, {"frequency_cm-1": 412, "symmetry": "Bg", "relative_intensity": null, "raman_active": true, "kinetic_energy": "O 93%", "motion": "bends PO₄ groups"}, {"frequency_cm-1": 423, "symmetry": "Bu (⊥ b)", "relative_intensity": 1, "raman_active": false, "kinetic_energy": "O 94%", "motion": "bends PO₄ groups"}, {"frequency_cm-1": 424, "symmetry": "Bg", "relative_intensity": null, "raman_active": true, "kinetic_energy": "O 97%", "motion": "bends PO₄ groups"}, {"frequency_cm-1": 426, "symmetry": "Bu (⊥ b)", "relative_intensity": 1, "raman_active": false, "kinetic_energy": "O 90%", "motion": "bends PO₄ groups"}, {"frequency_cm-1": 428, "symmetry": "Au (∥ b)", "relative_intensity": 0, "raman_active": false, "kinetic_energy": "O 87%", "motion": "bends PO₄ groups"}, {"frequency_cm-1": 465, "symmetry": "Bg", "relative_intensity": null, "raman_active": true, "kinetic_energy": "O 96%", "motion": "bends PO₄ groups"}, {"frequency_cm-1": 468, "symmetry": "Bu (⊥ b)", "relative_intensity": 0, "raman_active": false, "kinetic_energy": "O 93%", "motion": "bends PO₄ groups"}, {"frequency_cm-1": 483, "symmetry": "Ag", "relative_intensity": null, "raman_active": true, "kinetic_energy": "O 96%", "motion": "bends PO₄ groups"}, {"frequency_cm-1": 485, "symmetry": "Au (∥ b)", "relative_intensity": 2, "raman_active": false, "kinetic_energy": "O 94%", "motion": "bends PO₄ groups"}, {"frequency_cm-1": 492, "symmetry": "Ag", "relative_intensity": null, "raman_active": true, "kinetic_energy": "O 92%", "motion": "bends PO₄ groups"}, {"frequency_cm-1": 495, "symmetry": "Bg", "relative_intensity": null, "raman_active": true, "kinetic_energy": "O 92%", "motion": "bends PO₄ groups"}, {"frequency_cm-1": 535, "symmetry": "Bu (⊥ b)", "relative_intensity": 1, "raman_active": false, "kinetic_energy": "O 85%", "motion": "bends PO₄ groups"}, {"frequency_cm-1": 538, "symmetry": "Au (∥ b)", "relative_intensity": 0, "raman_active": false, "kinetic_energy": "O 85%", "motion": "bends PO₄ groups"}, {"frequency_cm-1": 542, "symmetry": "Bu (⊥ b)", "relative_intensity": 5, "raman_active": false, "kinetic_energy": "O 70%, P 27%", "motion": "bends PO₄ groups"}, {"frequency_cm-1": 544, "symmetry": "Bg", "relative_intensity": null, "raman_active": true, "kinetic_energy": "O 72%, P 27%", "motion": "bends PO₄ groups"}, {"frequency_cm-1": 546, "symmetry": "Ag", "relative_intensity": null, "raman_active": true, "kinetic_energy": "O 70%, P 29%", "motion": "bends PO₄ groups"}, {"frequency_cm-1": 549, "symmetry": "Au (∥ b)", "relative_intensity": 10, "raman_active": false, "kinetic_energy": "O 71%, P 28%", "motion": "bends PO₄ groups"}, {"frequency_cm-1": 555, "symmetry": "Ag", "relative_intensity": null, "raman_active": true, "kinetic_energy": "O 71%, P 29%", "motion": "bends PO₄ groups"}, {"frequency_cm-1": 560, "symmetry": "Au (∥ b)", "relative_intensity": 6, "raman_active": false, "kinetic_energy": "O 68%, P 29%", "motion": "bends PO₄ groups"}, {"frequency_cm-1": 561, "symmetry": "Bg", "relative_intensity": null, "raman_active": true, "kinetic_energy": "O 72%, P 27%", "motion": "bends PO₄ groups"}, {"frequency_cm-1": 563, "symmetry": "Bu (⊥ b)", "relative_intensity": 8, "raman_active": false, "kinetic_energy": "O 69%, P 29%", "motion": "bends PO₄ groups"}, {"frequency_cm-1": 565, "symmetry": "Bu (⊥ b)", "relative_intensity": 1, "raman_active": false, "kinetic_energy": "O 74%, P 25%", "motion": "bends PO₄ groups"}, {"frequency_cm-1": 568, "symmetry": "Bg", "relative_intensity": null, "raman_active": true, "kinetic_energy": "O 76%, P 24%", "motion": "bends PO₄ groups"}, {"frequency_cm-1": 572, "symmetry": "Au (∥ b)", "relative_intensity": 0, "raman_active": false, "kinetic_energy": "O 70%, P 28%", "motion": "bends PO₄ groups"}, {"frequency_cm-1": 576, "symmetry": "Ag", "relative_intensity": null, "raman_active": true, "kinetic_energy": "O 73%, P 26%", "motion": "bends PO₄ groups"}, {"frequency_cm-1": 585, "symmetry": "Bu (⊥ b)", "relative_intensity": 17, "raman_active": false, "kinetic_energy": "O 79%, P 18%", "motion": "bends PO₄ groups"}, {"frequency_cm-1": 589, "symmetry": "Au (∥ b)", "relative_intensity": 2, "raman_active": false, "kinetic_energy": "O 79%, P 19%", "motion": "bends PO₄ groups"}, {"frequency_cm-1": 602, "symmetry": "Bg", "relative_intensity": null, "raman_active": true, "kinetic_energy": "O 83%, P 16%", "motion": "bends PO₄ groups"}, {"frequency_cm-1": 606, "symmetry": "Ag", "relative_intensity": null, "raman_active": true, "kinetic_energy": "O 87%", "motion": "bends PO₄ groups"}, {"frequency_cm-1": 610, "symmetry": "Ag", "relative_intensity": null, "raman_active": true, "kinetic_energy": "O 78%, P 20%", "motion": "bends PO₄ groups"}, {"frequency_cm-1": 617, "symmetry": "Bg", "relative_intensity": null, "raman_active": true, "kinetic_energy": "O 79%, P 20%", "motion": "bends PO₄ groups"}, {"frequency_cm-1": 618, "symmetry": "Bu (⊥ b)", "relative_intensity": 18, "raman_active": false, "kinetic_energy": "O 72%, P 24%", "motion": "bends PO₄ groups"}, {"frequency_cm-1": 620, "symmetry": "Au (∥ b)", "relative_intensity": 2, "raman_active": false, "kinetic_energy": "O 78%, P 17%", "motion": "bends PO₄ groups"}, {"frequency_cm-1": 621, "symmetry": "Ag", "relative_intensity": null, "raman_active": true, "kinetic_energy": "O 76%, P 21%", "motion": "bends PO₄ groups"}, {"frequency_cm-1": 630, "symmetry": "Bg", "relative_intensity": null, "raman_active": true, "kinetic_energy": "O 78%, P 18%", "motion": "bends PO₄ groups"}, {"frequency_cm-1": 637, "symmetry": "Bu (⊥ b)", "relative_intensity": 9, "raman_active": false, "kinetic_energy": "O 80%", "motion": "bends PO₄ groups"}, {"frequency_cm-1": 640, "symmetry": "Au (∥ b)", "relative_intensity": 6, "raman_active": false, "kinetic_energy": "O 80%", "motion": "bends PO₄ groups"}, {"frequency_cm-1": 895, "symmetry": "Bg", "relative_intensity": null, "raman_active": true, "kinetic_energy": "O 70%, P 30%", "motion": "stretches P–O antisymmetrically"}, {"frequency_cm-1": 897, "symmetry": "Ag", "relative_intensity": null, "raman_active": true, "kinetic_energy": "O 69%, P 31%", "motion": "stretches P–O antisymmetrically"}, {"frequency_cm-1": 899, "symmetry": "Bu (⊥ b)", "relative_intensity": 28, "raman_active": false, "kinetic_energy": "O 69%, P 30%", "motion": "stretches P–O antisymmetrically"}, {"frequency_cm-1": 904, "symmetry": "Au (∥ b)", "relative_intensity": 35, "raman_active": false, "kinetic_energy": "O 70%, P 30%", "motion": "stretches P–O antisymmetrically"}, {"frequency_cm-1": 948, "symmetry": "Ag", "relative_intensity": null, "raman_active": true, "kinetic_energy": "O 85%", "motion": "stretches P–O"}, {"frequency_cm-1": 948, "symmetry": "Bg", "relative_intensity": null, "raman_active": true, "kinetic_energy": "O 94%", "motion": "stretches P–O"}, {"frequency_cm-1": 948, "symmetry": "Bu (⊥ b)", "relative_intensity": 6, "raman_active": false, "kinetic_energy": "O 95%", "motion": "stretches P–O symmetrically"}, {"frequency_cm-1": 949, "symmetry": "Au (∥ b)", "relative_intensity": 5, "raman_active": false, "kinetic_energy": "O 87%", "motion": "stretches P–O"}, {"frequency_cm-1": 956, "symmetry": "Bu (⊥ b)", "relative_intensity": 9, "raman_active": false, "kinetic_energy": "O 86%", "motion": "stretches P–O"}, {"frequency_cm-1": 957, "symmetry": "Au (∥ b)", "relative_intensity": 36, "raman_active": false, "kinetic_energy": "O 88%", "motion": "stretches P–O"}, {"frequency_cm-1": 958, "symmetry": "Ag", "relative_intensity": null, "raman_active": true, "kinetic_energy": "O 91%", "motion": "stretches P–O"}, {"frequency_cm-1": 960, "symmetry": "Bg", "relative_intensity": null, "raman_active": true, "kinetic_energy": "O 90%", "motion": "stretches P–O"}, {"frequency_cm-1": 971, "symmetry": "Au (∥ b)", "relative_intensity": 0, "raman_active": false, "kinetic_energy": "O 70%, P 30%", "motion": "stretches P–O antisymmetrically"}, {"frequency_cm-1": 973, "symmetry": "Ag", "relative_intensity": null, "raman_active": true, "kinetic_energy": "O 71%, P 29%", "motion": "stretches P–O antisymmetrically"}, {"frequency_cm-1": 985, "symmetry": "Au (∥ b)", "relative_intensity": 69, "raman_active": false, "kinetic_energy": "O 60%, P 40%", "motion": "stretches P–O antisymmetrically"}, {"frequency_cm-1": 987, "symmetry": "Bu (⊥ b)", "relative_intensity": 100, "raman_active": false, "kinetic_energy": "O 63%, P 36%", "motion": "stretches P–O antisymmetrically"}, {"frequency_cm-1": 990, "symmetry": "Ag", "relative_intensity": null, "raman_active": true, "kinetic_energy": "O 60%, P 40%", "motion": "stretches P–O antisymmetrically"}, {"frequency_cm-1": 992, "symmetry": "Bu (⊥ b)", "relative_intensity": 48, "raman_active": false, "kinetic_energy": "O 60%, P 40%", "motion": "stretches P–O antisymmetrically"}, {"frequency_cm-1": 994, "symmetry": "Bg", "relative_intensity": null, "raman_active": true, "kinetic_energy": "O 59%, P 41%", "motion": "stretches P–O antisymmetrically"}, {"frequency_cm-1": 1035, "symmetry": "Bg", "relative_intensity": null, "raman_active": true, "kinetic_energy": "O 61%, P 39%", "motion": "stretches P–O antisymmetrically"}, {"frequency_cm-1": 1038, "symmetry": "Au (∥ b)", "relative_intensity": 1, "raman_active": false, "kinetic_energy": "O 64%, P 36%", "motion": "stretches P–O antisymmetrically"}, {"frequency_cm-1": 1045, "symmetry": "Ag", "relative_intensity": null, "raman_active": true, "kinetic_energy": "O 63%, P 37%", "motion": "stretches P–O antisymmetrically"}, {"frequency_cm-1": 1049, "symmetry": "Bg", "relative_intensity": null, "raman_active": true, "kinetic_energy": "O 63%, P 37%", "motion": "stretches P–O antisymmetrically"}, {"frequency_cm-1": 1059, "symmetry": "Bu (⊥ b)", "relative_intensity": 19, "raman_active": false, "kinetic_energy": "O 62%, P 38%", "motion": "stretches P–O antisymmetrically"}, {"frequency_cm-1": 1111, "symmetry": "Bu (⊥ b)", "relative_intensity": 27, "raman_active": false, "kinetic_energy": "O 60%, P 40%", "motion": "stretches P–O antisymmetrically"}, {"frequency_cm-1": 1115, "symmetry": "Bu (⊥ b)", "relative_intensity": 67, "raman_active": false, "kinetic_energy": "O 59%, P 41%", "motion": "stretches P–O antisymmetrically"}, {"frequency_cm-1": 1122, "symmetry": "Au (∥ b)", "relative_intensity": 17, "raman_active": false, "kinetic_energy": "O 59%, P 41%", "motion": "stretches P–O antisymmetrically"}, {"frequency_cm-1": 1132, "symmetry": "Bg", "relative_intensity": null, "raman_active": true, "kinetic_energy": "O 60%, P 40%", "motion": "stretches P–O antisymmetrically"}, {"frequency_cm-1": 1135, "symmetry": "Ag", "relative_intensity": null, "raman_active": true, "kinetic_energy": "O 59%, P 41%", "motion": "stretches P–O antisymmetrically"}, {"frequency_cm-1": 1153, "symmetry": "Ag", "relative_intensity": null, "raman_active": true, "kinetic_energy": "O 58%, P 42%", "motion": "stretches P–O antisymmetrically"}, {"frequency_cm-1": 1154, "symmetry": "Bg", "relative_intensity": null, "raman_active": true, "kinetic_energy": "O 59%, P 41%", "motion": "stretches P–O antisymmetrically"}, {"frequency_cm-1": 1162, "symmetry": "Au (∥ b)", "relative_intensity": 0, "raman_active": false, "kinetic_energy": "O 58%, P 42%", "motion": "stretches P–O antisymmetrically"}]}, "structure": {"cell": {"a": 8.914, "b": 4.893, "c": 16.543, "beta": 118.17}, "sites": [["Ca", "2a", 0, 0, 0], ["Ca", "4e", 0.3039, 0.0366, 0.2653], ["Cu", "2d", 0.5, 0, 0.5], ["Cu", "4e", 0.2049, 0.5288, 0.3803], ["P", "4e", 0.0359, 0.5167, 0.16], ["P", "4e", 0.4375, 0.51, 0.5938], ["O", "4e", 0.0327, 0.6717, 0.6433], ["O", "4e", 0.0925, 0.1435, 0.601], ["O", "4e", 0.1399, 0.5728, 0.8518], ["O", "4e", 0.1767, 0.0364, 0.7608], ["O", "4e", 0.2641, 0.5569, 0.5089], ["O", "4e", 0.4276, 0.1911, 0.9183], ["O", "4e", 0.4364, 0.599, 0.6808], ["O", "4e", 0.5025, 0.7098, 0.8998]], "relaxed_in": "r²SCAN", "starting_structure": "a measured one from the Crystallography Open Database"}, "ground_state": {"method": "r²SCAN", "program": "dft", "energy_above_hull_meV_per_atom": 0, "magnetic_order": "ferrimagnetic", "kind_of_order_is_decided_in_this_method": false}, "notes_on_the_results": {"notes": ["The Born charges, as means over directions and each element's atoms, are 2.55 for Ca, 2.03 for Cu, 3.61 for P and −1.76 for O. A line's dipole needn't follow from the mean Born charges, since their principal values run from 2.16 to 3.31 for Ca, from 1.06 to 2.56 for Cu and from −2.84 to −0.95 for O.", "The polar mode at 50 cm⁻¹ is so soft that it would need more k-points than we allow.", "The remaining notes are on the crystal's structure and ground state.", "The magnetic order is undecided, since the lowest states are too close to rank with confidence.", "Without a U, the gap in r²SCAN of a compound with moments on an open d shell can be several times too narrow."]}, "run_times": {"this_property": ["r²SCAN finite-difference Γ-point phonons with their ground state (52 atoms, 40 k-points, spin-polarised): 34 min on 16 vCPUs (AMD EPYC).", "r²SCAN single point with Berry-phase polarisation, 79 runs (52 atoms, 120 k-points, spin-polarised): 59 s to 7.6 min each on 16 vCPUs, summing to 4.4 h.", "HSE06 single point (52 atoms, 16 k-points, spin-polarised): 95 s on 16 vCPUs (AMD EPYC).", "HSE06 DFPT permittivity and Born charges with their ground state (52 atoms, 16 k-points, further k-points of its own for the field's response, spin-polarised): 45 min on 32 vCPUs (Intel Xeon).", "Together these used 104 vCPU-hours."]}}